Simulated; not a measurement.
{"formula": "TiPd3", "space_group": "Pm-3m", "property": "surface energy and work function", "of": {"face": "(1 1 1)", "termination": "TiPd3, with TiPd3 at 2.25 Å beneath it as cut"}, "method": {"name": "r²SCAN on a slab", "program": "dft", "known_error": "In our r²SCAN tests, work functions were 0.2 eV too low on average and up to 0.7 (37 faces of 16 crystals), and five elements' mean surface energies within 21% of measurement; compounds' are untested."}, "notes": ["The surface stress is rough: in our test on one face of a metal, it went from 0.8 to 1.9 N/m with the mesh and the thickness.", "The cut breaks 22.9 Pd–Pd (2.75 Å) and 22.9 Ti–Pd (2.75 Å) bonds per nm², for the two new faces together.", "The slab is bare and stoichiometric. A learned potential (PET-OMat) chose its cut and starting positions, from which r²SCAN relaxed it. A reconstruction may have been missed, and no other thickness was tried.", "The remaining notes are on the crystal's structure and ground state.", "A real form can lie above another if it is made at high pressure or temperature. DFT can also misrank two forms, as r²SCAN puts rutile above anatase, and hcp Co above bcc."], "caution": "The crystal's structure or ground state is in some doubt; see the notes after the results.", "structure": {"cell": {"a": 3.893}, "sites": [["Ti", "1a", 0, 0, 0], ["Pd", "3c", 0, 0.5, 0.5]], "relaxed_in": "r²SCAN", "starting_structure": "a calculated one from the Materials Project", "slab": {"atoms": 28, "thickness_A": 15.7, "surface_cell": {"a": 5.51, "b": 5.51, "gamma": 60.0}}}, "values": {"surface_energy_J_per_m2": 1.7, "work_function_eV": 4.96, "tensile_surface_stress_averaged_over_directions_N_per_m": 2.0, "outer_atoms_move_out_from_slab_middle_A": {"Pd": 0.01, "Ti": -0.18}}, "ground_state": {"method": "r²SCAN", "program": "dft", "energy_above_hull_meV_per_atom": 9, "magnetic_order": "none"}, "notes_on_the_results": {"notes": ["The remaining notes are on the crystal's structure and ground state.", "The crystal lies 9 meV per atom above another structure of this formula, one from the Materials Project in space group P6_3/mmc."]}, "run_times": {"this_property": ["The learned potential PET-OMat, first guess at the structure, which DFT may not use (4 atoms): 14 s on 4 vCPUs (AMD EPYC).", "The learned potential PET-OMat, screening and relaxations of candidate slabs, 3 runs (at most 112 atoms): from 32 s (1 face) to 1.8 min (8 faces) on 16 vCPUs, summing to 3.0 min.", "r²SCAN relaxation in a fixed cell, 5 runs (cell with vacuum): from 13 s (16 atoms, 100 k-points, 4 steps) to 53 s (48 atoms, 35 k-points, 5 steps) on 16 vCPUs (AMD EPYC), summing to 2.5 min.", "r²SCAN single point, 4 runs (cell with vacuum): from 12 s (28 atoms, 100 k-points) to 3.2 min (48 atoms, 70 k-points) on 16 vCPUs, summing to 4.7 min.", "r²SCAN single point, 6 runs: from 13 s (4 atoms, 3,332 k-points) to 48 s (16 atoms, 196 k-points, cell with vacuum) on 4 vCPUs (AMD EPYC), summing to 2.9 min.", "Together these used 2.9 vCPU-hours.", "These runs were for 5 cuts of its faces together."]}}